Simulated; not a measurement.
{"film": "amorphous In–Ga–Zn oxide (In:Ga:Zn = 2:2:1)", "defect": "one added H", "series": "Added H atoms in amorphous In–Ga–Zn oxide (In:Ga:Zn = 2:2:1), from site to site", "method": "Plane-wave PAW DFT in our DFT code, at the one k-point (¼, ¼, ¼) and at the film's own fixed lattice. r²SCAN found the structures, with the middle of a smooth cutoff at 330 eV in the searches and then at 540 eV. HSE06, DD-PBE0 and HISS are single points at those structures, at 510 eV. DD-PBE0 has 1/ε∞ = 0.278 of exact exchange, by the film's calculated ε∞, and HISS is a double range-separated hybrid. An even number of electrons was relaxed without spin, and then tested for a lower magnetic state in r²SCAN, but in the hybrids only at saddles with a narrow gap. \"HSE06, relaxed\" is no single point, but has each structure converged again in HSE06. At each charge DFT relaxed starting structures about the site, and for a full shell that stayed there a learned potential proposed more. The lowest form at the site was taken, which needn't be the lowest in the cell. Where hops were searched, it then settled, step by step, into any lower minimum that it reaches with its electrons kept, either over less than 0.2 eV or, if that minimum is no hop away, by a way no higher than its lowest hop. Values are for the settled form unless they say otherwise. H was searched throughout one sphere, of radius 3.5 Å about an O, so its forms lie at different places. At +1 it's a hydroxyl. At −1 it was searched as H⁻ on metal, and separately as a hydroxyl beside two electrons that metals trap within 4.2 Å of the H, and a level takes the lower of those in each method unless it says otherwise. That second search mostly began by drawing two metals together as the O between them made way. It had no learned potential, hops or settling, so how fast its form arises is unknown, and charge 0 wasn't started from it. A hop moves an O or H by over 1.5 Å to another site, or changes what an H is bonded to. It keeps any trapped electrons at every minimum and saddle on its way, and in r²SCAN has a barrier back of at least 0.15 eV. Its barrier is r²SCAN's highest saddle over the start, with no zero-point energy or correction for images. Where it has several, those within 0.1 eV of that one were tested too, and some lower ones, as where its prefactor is large. Its rate adds the waiting time over any of them that lengthens the wait by a quarter or more in some method. An untested one may still be the slowest. A rate is along that one way, and counts no time in any minimum but the start. A hop's end may fall further. A single hop may be undone, so these aren't the activation energies of diffusion. Climbing-image nudged elastic bands (NEBs) ran towards the likeliest neighbouring minima. A saddle was sought at each hump, and any that converged was relaxed down both sides, until saddles, or NEBs with no hump, joined the two ends, or a few rounds had run. The lowest hops found are given, with each sort of end in turn. Rates are from harmonic transition-state theory with quantum modes and no thermal expansion, times Skodje and Truhlar's tunnelling factor for a parabolic barrier. A prefactor is one saddle's rate divided by exp(−barrier/kT), so it includes the zero-point energy, which the barrier leaves out. Every method's rate has r²SCAN's prefactor, in which any other mode within 15 cm⁻¹ of zero counts as 15. The modes are the whole cell's, at the lower cutoff. Structures and charges are r²SCAN's. In, Ga and Zn count as bonded to O within 2.65, 2.35 and 2.5 Å, and to H within 2.45, 2.2 and 2.25. A bond to O is broken or made if it passes that by 0.15 Å on both sides. Coordinates are in Å from the O, the vacant site, the H or the middle of two H.", "film's_making": "The film is modelled by 8 cubic, periodic and stoichiometric cells of 168 atoms, with no surface and no hydrogen of their own. A learned potential cooled each from a melt, at 10 K/ps from 1,900 to 700 K, at no pressure. r²SCAN relaxed the cells to zero pressure, though a cube keeps a shear stress of about 1 GPa, and aged them: it put a vacancy (neutral, and +2) or a proton at each O, or a hydride beside each metal atom, relaxed, undid that and relaxed again, and kept any form that was over 0.04 eV lower with no O–O or metal–metal bond. A wider search can still find lower ones. A sputtered or ALD film isn't made so, and its structure may differ.", "known_errors": "At 34 sites r²SCAN's search was repeated with twice the effort and another seed. Of their 50 lowest barriers, 37 stayed within 0.05 eV. The rest moved by a median of 24%, and three several-fold, mostly as the defect began in another form. At the full cutoff and with opposite finite differences, 12 hops' r²SCAN prefactors moved by 0.08 of a decade (root mean square; 20%), but the harmonic approximation itself wasn't tested. Converged again in cells eight times as large, in r²SCAN at the lower cutoff, 61 barriers moved by 0.10 eV (root mean square; 12% of their mean), and most where the defect rearranges the film widely. Nine more had saddles whose filled level lay over r²SCAN's conduction edge or within 0.3 eV of it, and at least four of those ionised. Even with their electrons kept at the defect, the nine fell by 25% on average (17% in HSE06 at those structures), and two by over 75%. At the same structures, 31 r²SCAN barriers differed in VASP by 0.05 eV (root mean square; 6%). Against the RPA at the same structures, 36 barriers of defects with H were on average 12% lower in r²SCAN, and 7 to 8% in HSE06 and DD-PBE0, while HISS's scattered by 12%. For 24 of bare vacancies, the root mean square difference was 5% in HSE06 and DD-PBE0, 10% in r²SCAN and 14% in HISS. ", "lab_check": "We found no measurement of single hops in a film, or of H⁻'s, so only H⁺'s long-range diffusion was tested. For H⁺ in crystalline In₂O₃, HSE06's diffusivity at 450 °C was 6 times the measured one, within our bar of 30 times, but its activation energy was 44% (0.21 eV) too high, which misses our bar of 25%. In amorphous InGaZnO₄, HSE06's diffusivity (a geometric mean of eight cells) was off from four measured ones by a factor of 12 (from the logarithms' root mean square), within the bar of 30, being about 12 times too low at 100 °C and 19 times too high at 400. Its activation energy was 54% (0.44 eV) over the slope through those four, which misses the bar of 25%, and the other methods' were 46 to 68% over. The search was widened after the first comparison, in which HSE06 had a factor of 14 and 61%. The four are from one study, by way of a later paper's figure, of films rich in H whose ratio we took to be 1:1:1, and don't lie on one line: deuterium's slope up to 200 °C is 0.89 eV, and H's from 300 °C is 1.29. In crystalline ZnO, where we set no bar as measured slopes disagree, HSE06's diffusivity at 300 °C was about 85 times two measured ones, which traps may lower. Models of films' anneals and transistors' drift that were built on like calculations have missed their tests against measurements.", "cell": {"atoms": "In28 Ga28 Zn14 O98", "side_Å": 12.9, "film's_density_g/cm³": 5.88}, "site": "cell 2, site 127, an O that was chosen at random, apart from its cell's others", "charges": [{"charge": "+1", "start": {"hydrogen_is": "a hydroxyl", "hydrogen": [{"nearest_O_Å": 0.967, "next_O_Å": 2.38, "between_those_O_Å": 2.98, "nearest_O's_metals": "Ga at 1.89 Å (4 O), Zn at 2.15 Å (5 O)", "Bader_charge_e": 0.58}]}, "search": "21 relaxations at neighbouring places, 22 NEBs and 26 saddles", "hops": [{"hop": "the proton moves to another O", "saddles_on_the_way": 2, "at_the_highest": "a rearrangement on the way", "H_moves_Å": [2.61], "film's_change": {"furthest_move": "Ga by 1.20 Å", "move_over_0.5_Å": "1 Ga, 2 In, 2 Zn and 1 O", "bonds_broken": "2 In–O, 1 Ga–O and 2 Zn–O", "bonds_made": "2 In–O, 1 Ga–O and 3 Zn–O"}, "saddle": {"its_unstable_mode_moves_most": "Ga", "hydrogen": [{"nearest_O_Å": 0.985, "next_O_Å": 1.78, "between_those_O_Å": 2.73, "nearest_O's_metals": "Ga at 1.86 Å (4 O), In at 2.10 Å (5 O)", "Bader_charge_e": 0.62}], "atoms_within_3.5_Å_of_the_moving_H_xyz": "H 0.00 0.00 0.00; O -0.78 -0.59 0.10; O 1.57 0.76 0.36; Ga -1.71 -0.98 -1.46; In -0.06 -1.94 1.53; O 0.44 -0.62 -2.42; Zn 2.00 0.25 -1.60; In 0.37 2.66 0.10; O -1.58 2.15 0.71; O 0.14 2.18 -1.94; O -0.52 -0.56 3.00; Zn -3.01 0.79 0.32; O -2.20 0.57 -2.32; Ga 2.88 0.76 1.69", "imaginary_wavenumber_cm⁻¹": 67}, "end": {"hydrogen_is": "a hydroxyl", "hydrogen": [{"nearest_O_Å": 1.028, "next_O_Å": 1.54, "between_those_O_Å": 2.56, "nearest_O's_metals": "Ga at 1.85 Å (4 O), In at 2.12 Å (5 O), Zn at 2.40 Å (5 O)", "Bader_charge_e": 0.63}]}, "end_over_the_start_eV": {"r²SCAN": 0.34, "HSE06": 0.31, "DD-PBE0": 0.34, "HISS": 0.49, "HSE06, relaxed": 0.32}, "barrier_eV": {"r²SCAN": 0.76, "HSE06": 0.77, "DD-PBE0": 0.82, "HISS": 1.04, "HSE06, relaxed": 0.78}, "barrier's_range_across_methods": {"eV": 0.28, "percent_of_their_mean": 34}, "zero-point_change_eV": -0.06, "rates": {"100 °C": {"prefactor_THz": 28.0, "log10_of_the_rate_per_second": {"r²SCAN": 3.2, "HSE06": 3.0, "DD-PBE0": 2.4, "HISS": -0.6, "HSE06, relaxed": 3.0}, "range_in_decades": 3.8, "H's_rate_over_D's": 1.1}, "250 °C": {"prefactor_THz": 20.0, "log10_of_the_rate_per_second": {"r²SCAN": 6.0, "HSE06": 5.9, "DD-PBE0": 5.4, "HISS": 3.3, "HSE06, relaxed": 5.8}, "range_in_decades": 2.7, "H's_rate_over_D's": 1.1}, "400 °C": {"prefactor_THz": 17.0, "log10_of_the_rate_per_second": {"r²SCAN": 7.6, "HSE06": 7.5, "DD-PBE0": 7.1, "HISS": 5.5, "HSE06, relaxed": 7.4}, "range_in_decades": 2.1, "H's_rate_over_D's": 1.1}}}, {"hop": "the proton moves to another O", "saddles_on_the_way": 1, "H_moves_Å": [2.68], "film's_change": {"furthest_move": "Ga by 1.03 Å", "move_over_0.5_Å": "1 Ga, 1 In, 1 O and 2 Zn", "bonds_broken": "2 In–O, 2 Ga–O and 1 Zn–O", "bonds_made": "1 In–O, 1 Ga–O and 2 Zn–O"}, "saddle": {"its_unstable_mode_moves_most": "H", "hydrogen": [{"nearest_O_Å": 1.212, "next_O_Å": 1.25, "between_those_O_Å": 2.45, "nearest_O's_metals": "Ga at 1.93 Å (4 O), Ga at 1.95 Å (4 O)", "Bader_charge_e": 0.6}], "atoms_within_3.5_Å_of_the_moving_H_xyz": "H 0.00 0.00 0.00; O 0.07 -1.20 -0.18; O -0.32 1.19 0.21; Ga -1.69 -1.48 0.55; Zn 2.14 -0.18 0.89; In -1.32 0.77 -1.80; O 2.23 1.03 -0.78; Ga 1.02 2.40 -0.40; O -2.66 -0.19 -0.42; Ga 0.21 -2.22 -1.84; O -1.55 -1.06 2.28; In -0.11 1.79 2.36; O 1.17 -0.10 2.75; O -0.97 -1.13 -2.75; O 0.30 2.08 -2.32; O 1.59 2.67 1.57", "imaginary_wavenumber_cm⁻¹": 960}, "end": {"hydrogen_is": "a hydroxyl", "hydrogen": [{"nearest_O_Å": 0.989, "next_O_Å": 1.76, "between_those_O_Å": 2.73, "nearest_O's_metals": "Ga at 1.92 Å (5 O), In at 2.27 Å (6 O), In at 2.48 Å (5 O)", "Bader_charge_e": 0.59}]}, "end_over_the_start_eV": {"r²SCAN": 0.58, "HSE06": 0.53, "DD-PBE0": 0.55, "HISS": 0.63}, "barrier_eV": {"r²SCAN": 0.83, "HSE06": 0.81, "DD-PBE0": 0.84, "HISS": 0.96, "HSE06, relaxed": 0.83}, "barrier's_range_across_methods": {"eV": 0.16, "percent_of_their_mean": 18}, "zero-point_change_eV": -0.14, "rates": {"100 °C": {"prefactor_THz": 1100.0, "log10_of_the_rate_per_second": {"r²SCAN": 3.8, "HSE06": 4.1, "DD-PBE0": 3.7, "HISS": 2.0, "HSE06, relaxed": 3.9}, "range_in_decades": 2.1, "H's_rate_over_D's": 4.7}, "250 °C": {"prefactor_THz": 270.0, "log10_of_the_rate_per_second": {"r²SCAN": 6.5, "HSE06": 6.7, "DD-PBE0": 6.4, "HISS": 5.2, "HSE06, relaxed": 6.5}, "range_in_decades": 1.5, "H's_rate_over_D's": 3.1}, "400 °C": {"prefactor_THz": 130.0, "log10_of_the_rate_per_second": {"r²SCAN": 7.9, "HSE06": 8.1, "DD-PBE0": 7.8, "HISS": 6.9, "HSE06, relaxed": 7.9}, "range_in_decades": 1.2, "H's_rate_over_D's": 2.5}}, "notes": ["At the end, relaxing in HSE06 led to another structure, with a move of 1.1 Å, so that has no value."]}, {"hop": "the proton moves to another O", "saddles_on_the_way": 1, "H_moves_Å": [2.47], "film's_change": {"furthest_move": "O by 0.63 Å", "move_over_0.5_Å": "3 O and 1 Ga", "bonds_broken": "1 In–O", "bonds_made": "1 In–O"}, "saddle": {"its_unstable_mode_moves_most": "H", "hydrogen": [{"nearest_O_Å": 0.972, "next_O_Å": 2.16, "between_those_O_Å": 2.88, "nearest_O's_metals": "Ga at 1.86 Å (4 O), In at 2.25 Å (5 O), In at 2.35 Å (5 O)", "Bader_charge_e": 0.61}], "atoms_within_3.5_Å_of_the_moving_H_xyz": "H 0.00 0.00 0.00; O -0.90 -0.09 0.35; O 0.88 -0.84 -1.78; O 1.42 1.86 0.08; Ga 1.63 0.85 -1.45; Ga -1.36 1.37 1.40; In -1.33 -2.31 0.40; In -2.52 0.38 -1.29; O 2.46 -1.44 0.61; O -1.72 2.47 -0.05; Ga 1.86 -2.16 -0.96; O 0.38 1.85 -2.38; O 0.62 -1.09 2.78; O -2.12 -1.65 -1.46; O 0.36 -3.13 -0.42; O -0.36 2.17 2.67", "imaginary_wavenumber_cm⁻¹": 108}, "end": {"hydrogen_is": "a hydroxyl", "hydrogen": [{"nearest_O_Å": 1.01, "next_O_Å": 1.58, "between_those_O_Å": 2.58, "nearest_O's_metals": "Ga at 1.89 Å (4 O), Ga at 1.91 Å (4 O)", "Bader_charge_e": 0.62}]}, "end_over_the_start_eV": {"r²SCAN": 0.64, "HSE06": 0.64, "DD-PBE0": 0.64, "HISS": 0.66, "HSE06, relaxed": 0.63}, "barrier_eV": {"r²SCAN": 0.99, "HSE06": 1.07, "DD-PBE0": 1.08, "HISS": 1.14, "HSE06, relaxed": 1.07}, "barrier's_range_across_methods": {"eV": 0.15, "percent_of_their_mean": 14}, "zero-point_change_eV": -0.02, "rates": {"100 °C": {"prefactor_THz": 4.1, "log10_of_the_rate_per_second": {"r²SCAN": -0.7, "HSE06": -1.8, "DD-PBE0": -2.0, "HISS": -2.8, "HSE06, relaxed": -1.8}, "range_in_decades": 2.1, "H's_rate_over_D's": 1.2}, "250 °C": {"prefactor_THz": 3.8, "log10_of_the_rate_per_second": {"r²SCAN": 3.1, "HSE06": 2.3, "DD-PBE0": 2.1, "HISS": 1.6, "HSE06, relaxed": 2.3}, "range_in_decades": 1.5, "H's_rate_over_D's": 1.1}, "400 °C": {"prefactor_THz": 3.6, "log10_of_the_rate_per_second": {"r²SCAN": 5.2, "HSE06": 4.6, "DD-PBE0": 4.4, "HISS": 4.0, "HSE06, relaxed": 4.6}, "range_in_decades": 1.1, "H's_rate_over_D's": 1.1}}}]}, {"charge": "−1", "start": {"hydrogen_is": "H on metal", "hydrogen": [{"nearest_O_Å": 2.379, "its_metals": "In at 1.72 Å (5 O)", "Bader_charge_e": -0.36}]}, "search": "43 relaxations at neighbouring places, 20 NEBs and 20 saddles", "ionising": "It can give electrons to the conduction band, as it becomes a hydroxyl. In r²SCAN the lowest such way found has its top 0.62 eV over the start. That is only an upper bound, and has no rate, since the band lies well over its true edge at this k-point.", "hops": [{"hop": "H moves among the metals", "saddles_on_the_way": 2, "at_the_highest": "a rearrangement on the way", "H_moves_Å": [1.61], "film's_change": {"furthest_move": "O by 1.36 Å", "move_over_0.5_Å": "4 O, 1 Ga and 1 In", "bonds_broken": "4 In–O, 1 Ga–O and 1 Zn–O", "bonds_made": "5 In–O and 2 Ga–O"}, "saddle": {"its_unstable_mode_moves_most": "Ga", "hydrogen": [{"nearest_O_Å": 2.484, "its_metals": "Zn at 1.75 Å (4 O), In at 1.93 Å (5 O)", "Bader_charge_e": -0.45}], "moving_O's_metals": "Ga at 1.83 Å (4 O), Ga at 1.88 Å (4 O)", "atoms_within_3.5_Å_of_the_moving_O_xyz": "O 0.00 0.00 0.00; Ga 1.11 0.68 -1.29; Ga -1.09 1.35 0.71; Ga -0.69 -2.19 0.62; O 0.67 -1.95 1.77; O -1.10 0.68 2.43; In 0.88 -0.01 2.62; O 0.08 1.97 -2.16; O -2.32 -1.51 1.09; O 2.30 1.83 -0.44; H -2.51 -0.38 -1.72; O -2.68 1.54 -0.16; O -0.33 3.04 0.85; O -1.02 -2.84 -1.05; O 2.11 -0.36 -2.41; O -0.58 -0.62 -3.35", "imaginary_wavenumber_cm⁻¹": 74}, "end": {"hydrogen_is": "H on metal", "hydrogen": [{"nearest_O_Å": 2.497, "its_metals": "Zn at 1.71 Å (3 O), In at 1.95 Å (5 O)", "Bader_charge_e": -0.45}]}, "end_over_the_start_eV": {"r²SCAN": 0.06, "HSE06": -0.06, "DD-PBE0": -0.09, "HISS": -0.27}, "barrier_eV": {"r²SCAN": 0.25, "HSE06": 0.18, "DD-PBE0": 0.17, "HISS": 0.09}, "barrier's_range_across_methods": {"eV": 0.16, "percent_of_their_mean": 92}, "zero-point_change_eV": 0.01, "other_saddles_that_slow_it": [{"over_r²SCAN's_highest_eV": {"r²SCAN": -0.06, "HSE06": -0.04, "DD-PBE0": -0.04, "HISS": 0.01}, "imaginary_wavenumber_cm⁻¹": 103, "zero-point_change_eV": 0.01, "prefactor_THz": {"100 °C": 3.8, "250 °C": 4.1, "400 °C": 4.2}}], "rates": {"100 °C": {"prefactor_THz": 5.2, "log10_of_the_rate_per_second": {"r²SCAN": 9.3, "HSE06": 10.2, "DD-PBE0": 10.3, "HISS": 11.1}, "range_in_decades": 1.8, "H's_rate_over_D's": 1.1}, "250 °C": {"prefactor_THz": 5.6, "log10_of_the_rate_per_second": {"r²SCAN": 10.2, "HSE06": 10.8, "DD-PBE0": 10.9, "HISS": 11.5}, "range_in_decades": 1.2, "H's_rate_over_D's": 1.1}, "400 °C": {"prefactor_THz": 5.7, "log10_of_the_rate_per_second": {"r²SCAN": 10.7, "HSE06": 11.2, "DD-PBE0": 11.3}, "range_in_decades": 0.5, "H's_rate_over_D's": 1.0}}, "notes": ["No rate is given where the highest saddle counted, with its zero-point energy, is under 2kT, or where it would pass kT/h, as the theory then fails.", "Its rates, and H's over D's (in r²SCAN), count the other saddle given too, while the barrier and the prefactor beside them are those of r²SCAN's highest alone. A height over it is from single points at both saddles, as the search left them, with spin tested only at a narrow gap."]}, {"hop": "H moves among the metals", "saddles_on_the_way": 1, "H_moves_Å": [4.14], "film's_change": {"furthest_move": "O by 1.13 Å", "move_over_0.5_Å": "3 O and 2 Zn", "bonds_broken": "3 In–O and 2 Zn–O", "bonds_made": "2 In–O and 2 Zn–O"}, "saddle": {"its_unstable_mode_moves_most": "H", "hydrogen": [{"nearest_O_Å": 2.214, "its_metals": "In at 1.77 Å (4 O), In at 2.45 Å (4 O)", "Bader_charge_e": -0.4}], "atoms_within_3.5_Å_of_the_moving_H_xyz": "H 0.00 0.00 0.00; In 0.78 1.33 -0.87; O -2.18 -0.36 -0.14; Ga -1.34 -1.52 -1.32; In 1.60 -0.62 1.74; O 2.44 0.24 0.05; O 0.01 -1.86 1.74; O 0.07 -1.11 -2.44; In -1.75 -0.77 1.93; O 0.08 2.69 0.57; O -0.47 2.36 -2.31; O 1.41 1.15 2.94; O -1.16 -3.20 -0.63", "imaginary_wavenumber_cm⁻¹": 157}, "end": {"hydrogen_is": "H on metal", "hydrogen": [{"nearest_O_Å": 2.388, "its_metals": "In at 1.88 Å (4 O), In at 1.89 Å (5 O), In at 2.44 Å (5 O)", "Bader_charge_e": -0.47}]}, "end_over_the_start_eV": {"r²SCAN": 0.25, "HSE06": 0.24, "DD-PBE0": 0.25, "HISS": 0.28}, "barrier_eV": {"r²SCAN": 0.89, "HSE06": 0.88, "DD-PBE0": 0.9, "HISS": 0.99}, "barrier's_range_across_methods": {"eV": 0.11, "percent_of_their_mean": 12}, "zero-point_change_eV": -0.06, "rates": {"100 °C": {"prefactor_THz": 250.0, "log10_of_the_rate_per_second": {"r²SCAN": 2.4, "HSE06": 2.5, "DD-PBE0": 2.3, "HISS": 1.1}, "range_in_decades": 1.4, "H's_rate_over_D's": 1.2}, "250 °C": {"prefactor_THz": 200.0, "log10_of_the_rate_per_second": {"r²SCAN": 5.8, "HSE06": 5.8, "DD-PBE0": 5.7, "HISS": 4.8}, "range_in_decades": 1.0, "H's_rate_over_D's": 1.1}, "400 °C": {"prefactor_THz": 190.0, "log10_of_the_rate_per_second": {"r²SCAN": 7.6, "HSE06": 7.7, "DD-PBE0": 7.6, "HISS": 6.9}, "range_in_decades": 0.8, "H's_rate_over_D's": 1.1}}}], "notes": ["It also shifts to and from a neighbouring place, over less than 0.2 eV and with too low a barrier back to count as a hop.", "At the start, relaxing in HSE06 led to another structure, with a move of 0.5 Å, so that has no value."]}], "note_on_the_runs": "A run of rough relaxations has up to four, with the time of all and the steps of the longest.", "run_times": ["rough r²SCAN relaxations of a search, in our DFT code, 18 runs (169 atoms): 111 to 638 s each on 8 vCPUs (AMD EPYC).", "rough r²SCAN bands, with their saddles and descents, in our DFT code, 42 runs (169 atoms): 133 to 2,250 s each on 8 vCPUs (AMD EPYC).", "r²SCAN saddle search and single point, in our DFT code, 6 runs (169 atoms): 236 to 331 s each on 8 vCPUs (AMD EPYC).", "single points in HSE06, DD-PBE0, HISS, with the search for lower states, in our DFT code, 10 runs (169 atoms): 38 to 71 s each on one H200.", "HSE06 saddle search and single point, in our DFT code, 5 runs (169 atoms): 31 to 36 s each on one H200.", "r²SCAN relaxation and single point, in our DFT code, 5 runs (169 atoms): 201 to 320 s each on 8 vCPUs (AMD EPYC).", "HSE06 relaxation and single point, in our DFT code, 5 runs (169 atoms): 22 to 30 s each on one H200.", "the whole cell's rough r²SCAN force constants, by finite differences, in our DFT code, 7 runs (169 atoms): 162 to 192 s each on one H200.", "the whole cell's rough r²SCAN force constants, by finite differences, in our DFT code (169 atoms): 174 s on one H100.", "single points in r²SCAN, HSE06, DD-PBE0, HISS, with the search for lower states, in our DFT code, 2 runs (169 atoms): 40 to 41 s each on one H100."]}